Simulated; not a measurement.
{"material": "amorphous Ta₀.₇La₀.₃O₂.₂ on 4H-SiC", "family": "amorphous insulators on GaN and silicon carbide", "design": {"channel": "4H-SiC", "host": "Ta", "guest": "La", "share": 0.3, "nitrogen": 0}, "what": "one periodic stack of amorphous Ta₀.₇La₀.₃O₂.₂ and 4H-SiC(0001), with two interfaces", "formula": "La9Ta21C120H24O78Si120", "method": "Quenched from the melt with the learned potential PET-MAD, and partly relaxed in r²SCAN with the channel's inner planes held. The barriers use this stack's line-up, HSE06 edges for the channel, and dielectric-dependent PBE0 edges for the vibrating glass. The channel is two mirrored halves, whose backs are capped with hydrogen and face each other across a gap.", "check_against_measurements": {"summary": "Barriers for holes were compared with 18 photoemission values from three groups, mostly of simple oxides on GaN. A change of insulator within one group's values was 0.63 eV off, against 1.03 eV for predicting no change, but among the metal oxides alone it was hardly better than predicting no change. Barriers for electrons failed the same check (1.6 eV off, no better than no change), and oxynitrides, the interface's own dipole and the other properties are unchecked.", "properties": {"barrier for holes": {"bar": "missed, with an error in a change of 0.63 eV, where 0.5 was allowed and predicting no change gives 1.03", "least_change_taken_as_resolved": "0.65 eV"}}, "failed": {"barrier for electrons": "an error in a change of 1.63 eV, against a bar of 0.50 and 1.60 for predicting no change"}}, "caveats": ["The hybrid's gaps of these glasses can miss those of real films by about 2 eV either way. Silica's is 9.9 eV against a measured 8.9 (Afanas'ev and Stesmans, 2000), and MgO's barriers on GaN are 2.3 eV for holes and 0.1 for electrons, against a measured 1.2 and 2.8 (Supardan and colleagues, 2019)."], "caution": "Some of these results are doubtful; see the notes after them.", "quench_ps": 13.8, "barriers_ev": {"electrons": 0.844, "holes": 1.741}, "r2scan_gap_at_one_k_point_ev": 2.022, "largest_force_left_ev_angstrom": 0.101, "structure_from_learned_potential": {"lattice_angstrom": [[9.228, 5.328, 0.0], [-9.228, 5.328, 0.0], [0.0, 0.0, 45.718]], "sites_fractional": [["Si", 0.9992, 0.5007, 0.5998], ["Si", 0.1656, 0.8377, 0.5997], ["Si", 0.9982, 0.9996, 0.6004], ["Si", 0.1616, 0.3311, 0.6012], ["Si", 0.3337, 0.6684, 0.5919], ["Si", 0.3341, 0.1696, 0.5993], ["Si", 0.5019, 0.5008, 0.5991], ["Si", 0.6689, 0.8346, 0.5989], ["Si", 0.499, 0.0016, 0.6014], ["Si", 0.6636, 0.3347, 0.5993], ["Si", 0.8333, 0.6694, 0.5994], ["Si", 0.8323, 0.1713, 0.603], ["C", 0.167, 0.6701, 0.5862], ["C", 0.3332, 0.0013, 0.5864], ["C", 0.165, 0.1665, 0.5864], ["C", 0.3323, 0.4993, 0.5868], ["C", 0.5016, 0.8355, 0.5858], ["C", 0.4987, 0.3354, 0.5849], ["C", 0.6661, 0.6674, 0.5853], ["C", 0.8332, 0.0038, 0.5871], ["C", 0.6655, 0.1675, 0.5868], ["C", 0.8326, 0.5019, 0.586], ["C", 0.9993, 0.8346, 0.5854], ["C", 0.9984, 0.334, 0.5863], ["Si", 0.166, 0.6673, 0.5438], ["Si", 0.3334, 0.0008, 0.5448], ["Si", 0.1657, 0.1661, 0.5449], ["Si", 0.3329, 0.499, 0.544], ["Si", 0.501, 0.8345, 0.5437], ["Si", 0.5, 0.3337, 0.5441], ["Si", 0.6671, 0.6666, 0.5442], ["Si", 0.8339, 0.0014, 0.5451], ["Si", 0.6669, 0.1671, 0.5452], ["Si", 0.8328, 0.4999, 0.5446], ["Si", 0.9999, 0.834, 0.5444], ["Si", 0.9986, 0.3323, 0.5451], ["C", 0.1667, 0.5, 0.5307], ["C", 0.3333, 0.8333, 0.5307], ["C", 0.1667, 1.0, 0.5307], ["C", 0.3333, 0.3333, 0.5307], ["C", 0.5, 0.6667, 0.5307], ["C", 0.5, 0.1667, 0.5307], ["C", 0.6667, 0.5, 0.5307], ["C", 0.8333, 0.8333, 0.5307], ["C", 0.6667, 1.0, 0.5307], ["C", 0.8333, 0.3333, 0.5307], ["C", 0.0, 0.6667, 0.5307], ["C", 0.0, 0.1667, 0.5307], ["Si", 0.1667, 0.5, 0.4893], ["Si", 0.3333, 0.8333, 0.4893], ["Si", 0.1667, 1.0, 0.4893], ["Si", 0.3333, 0.3333, 0.4893], ["Si", 0.5, 0.6667, 0.4893], ["Si", 0.5, 0.1667, 0.4893], ["Si", 0.6667, 0.5, 0.4893], ["Si", 0.8333, 0.8333, 0.4893], ["Si", 0.6667, 1.0, 0.4893], ["Si", 0.8333, 0.3333, 0.4893], ["Si", 0.0, 0.6667, 0.4893], ["Si", 0.0, 0.1667, 0.4893], ["C", 0.1667, 0.6667, 0.4755], ["C", 0.3333, 0.0, 0.4755], ["C", 0.1667, 0.1667, 0.4755], ["C", 0.3333, 0.5, 0.4755], ["C", 0.5, 0.8333, 0.4755], ["C", 0.5, 0.3333, 0.4755], ["C", 0.6667, 0.6667, 0.4755], ["C", 0.8333, 0.0, 0.4755], ["C", 0.6667, 0.1667, 0.4755], ["C", 0.8333, 0.5, 0.4755], ["C", 0.0, 0.8333, 0.4755], ["C", 0.0, 0.3333, 0.4755], ["Si", 0.1667, 0.6667, 0.4342], ["Si", 0.3333, 0.0, 0.4342], ["Si", 0.1667, 0.1667, 0.4342], ["Si", 0.3333, 0.5, 0.4342], ["Si", 0.5, 0.8333, 0.4342], ["Si", 0.5, 0.3333, 0.4342], ["Si", 0.6667, 0.6667, 0.4342], ["Si", 0.8333, 0.0, 0.4342], ["Si", 0.6667, 0.1667, 0.4342], ["Si", 0.8333, 0.5, 0.4342], ["Si", 0.0, 0.8333, 0.4342], ["Si", 0.0, 0.3333, 0.4342], ["C", 1.0, 0.5, 0.4205], ["C", 0.1667, 0.8333, 0.4205], ["C", 0.0, 0.0, 0.4205], ["C", 0.1667, 0.3333, 0.4205], ["C", 0.3333, 0.6667, 0.4205], ["C", 0.3333, 0.1667, 0.4205], ["C", 0.5, 0.5, 0.4205], ["C", 0.6667, 0.8333, 0.4205], ["C", 0.5, 1.0, 0.4205], ["C", 0.6667, 0.3333, 0.4205], ["C", 0.8333, 0.6667, 0.4205], ["C", 0.8333, 0.1667, 0.4205], ["Si", 1.0, 0.5, 0.3791], ["Si", 0.1667, 0.8333, 0.3791], ["Si", 0.0, 0.0, 0.3791], ["Si", 0.1667, 0.3333, 0.3791], ["Si", 0.3333, 0.6667, 0.3791], ["Si", 0.3333, 0.1667, 0.3791], ["Si", 0.5, 0.5, 0.3791], ["Si", 0.6667, 0.8333, 0.3791], ["Si", 0.5, 1.0, 0.3791], ["Si", 0.6667, 0.3333, 0.3791], ["Si", 0.8333, 0.6667, 0.3791], ["Si", 0.8333, 0.1667, 0.3791], ["C", 0.1667, 0.6667, 0.3653], ["C", 0.3333, 0.0, 0.3653], ["C", 0.1667, 0.1667, 0.3653], ["C", 0.3333, 0.5, 0.3653], ["C", 0.5, 0.8333, 0.3653], ["C", 0.5, 0.3333, 0.3653], ["C", 0.6667, 0.6667, 0.3653], ["C", 0.8333, 0.0, 0.3653], ["C", 0.6667, 0.1667, 0.3653], ["C", 0.8333, 0.5, 0.3653], ["C", 0.0, 0.8333, 0.3653], ["C", 0.0, 0.3333, 0.3653], ["H", 0.1667, 0.6667, 0.3419], ["H", 0.3333, 0.0, 0.3419], ["H", 0.1667, 0.1667, 0.3419], ["H", 0.3333, 0.5, 0.3419], ["H", 0.5, 0.8333, 0.3419], ["H", 0.5, 0.3333, 0.3419], ["H", 0.6667, 0.6667, 0.3419], ["H", 0.8333, 0.0, 0.3419], ["H", 0.6667, 0.1667, 0.3419], ["H", 0.8333, 0.5, 0.3419], ["H", 0.0, 0.8333, 0.3419], ["H", 0.0, 0.3333, 0.3419], ["Si", 0.9996, 0.5025, 0.999], ["Si", 0.1638, 0.833, 0.0017], ["Si", 0.9993, 0.0054, 0.0006], ["Si", 0.1681, 0.3375, 0.0007], ["Si", 0.3338, 0.6699, 0.9985], ["Si", 0.3315, 0.1692, 0.0012], ["Si", 0.502, 0.503, 0.9995], ["Si", 0.6663, 0.8382, 0.9999], ["Si", 0.4963, 0.0048, 0.9986], ["Si", 0.6662, 0.3388, 0.9984], ["Si", 0.8338, 0.6716, 0.001], ["Si", 0.8353, 0.1719, 0.9993], ["C", 0.1663, 0.6679, 0.0135], ["C", 0.3313, 0.0018, 0.0141], ["C", 0.1659, 0.1695, 0.0143], ["C", 0.3354, 0.5038, 0.0133], ["C", 0.5, 0.8389, 0.0126], ["C", 0.4996, 0.3352, 0.0135], ["C", 0.6664, 0.6713, 0.0137], ["C", 0.8325, 0.0038, 0.0138], ["C", 0.6662, 0.1706, 0.0118], ["C", 0.8328, 0.5031, 0.0135], ["C", 0.9995, 0.8378, 0.0138], ["C", 0.0004, 0.3364, 0.0135], ["Si", 0.1666, 0.6664, 0.0549], ["Si", 0.3334, 0.0002, 0.0553], ["Si", 0.1665, 0.1672, 0.0554], ["Si", 0.3338, 0.5008, 0.0548], ["Si", 0.5, 0.8345, 0.0545], ["Si", 0.5002, 0.3338, 0.0549], ["Si", 0.6663, 0.6674, 0.0551], ["Si", 0.8331, 0.0007, 0.0551], ["Si", 0.6665, 0.1674, 0.0543], ["Si", 0.8331, 0.5002, 0.0548], ["Si", 0.9998, 0.834, 0.0553], ["Si", 1.0, 0.3339, 0.0549], ["C", 0.1667, 0.5, 0.0687], ["C", 0.3333, 0.8333, 0.0687], ["C", 0.1667, 1.0, 0.0687], ["C", 0.3333, 0.3333, 0.0687], ["C", 0.5, 0.6667, 0.0687], ["C", 0.5, 0.1667, 0.0687], ["C", 0.6667, 0.5, 0.0687], ["C", 0.8333, 0.8333, 0.0687], ["C", 0.6667, 1.0, 0.0687], ["C", 0.8333, 0.3333, 0.0687], ["C", 0.0, 0.6667, 0.0687], ["C", 0.0, 0.1667, 0.0687], ["Si", 0.1667, 0.5, 0.1101], ["Si", 0.3333, 0.8333, 0.1101], ["Si", 0.1667, 1.0, 0.1101], ["Si", 0.3333, 0.3333, 0.1101], ["Si", 0.5, 0.6667, 0.1101], ["Si", 0.5, 0.1667, 0.1101], ["Si", 0.6667, 0.5, 0.1101], ["Si", 0.8333, 0.8333, 0.1101], ["Si", 0.6667, 1.0, 0.1101], ["Si", 0.8333, 0.3333, 0.1101], ["Si", 0.0, 0.6667, 0.1101], ["Si", 0.0, 0.1667, 0.1101], ["C", 0.1667, 0.6667, 0.1239], ["C", 0.3333, 0.0, 0.1239], ["C", 0.1667, 0.1667, 0.1239], ["C", 0.3333, 0.5, 0.1239], ["C", 0.5, 0.8333, 0.1239], ["C", 0.5, 0.3333, 0.1239], ["C", 0.6667, 0.6667, 0.1239], ["C", 0.8333, 0.0, 0.1239], ["C", 0.6667, 0.1667, 0.1239], ["C", 0.8333, 0.5, 0.1239], ["C", 0.0, 0.8333, 0.1239], ["C", 0.0, 0.3333, 0.1239], ["Si", 0.1667, 0.6667, 0.1652], ["Si", 0.3333, 0.0, 0.1652], ["Si", 0.1667, 0.1667, 0.1652], ["Si", 0.3333, 0.5, 0.1652], ["Si", 0.5, 0.8333, 0.1652], ["Si", 0.5, 0.3333, 0.1652], ["Si", 0.6667, 0.6667, 0.1652], ["Si", 0.8333, 0.0, 0.1652], ["Si", 0.6667, 0.1667, 0.1652], ["Si", 0.8333, 0.5, 0.1652], ["Si", 0.0, 0.8333, 0.1652], ["Si", 0.0, 0.3333, 0.1652], ["C", 1.0, 0.5, 0.1789], ["C", 0.1667, 0.8333, 0.1789], ["C", 0.0, 0.0, 0.1789], ["C", 0.1667, 0.3333, 0.1789], ["C", 0.3333, 0.6667, 0.1789], ["C", 0.3333, 0.1667, 0.1789], ["C", 0.5, 0.5, 0.1789], ["C", 0.6667, 0.8333, 0.1789], ["C", 0.5, 1.0, 0.1789], ["C", 0.6667, 0.3333, 0.1789], ["C", 0.8333, 0.6667, 0.1789], ["C", 0.8333, 0.1667, 0.1789], ["Si", 1.0, 0.5, 0.2203], ["Si", 0.1667, 0.8333, 0.2203], ["Si", 0.0, 0.0, 0.2203], ["Si", 0.1667, 0.3333, 0.2203], ["Si", 0.3333, 0.6667, 0.2203], ["Si", 0.3333, 0.1667, 0.2203], ["Si", 0.5, 0.5, 0.2203], ["Si", 0.6667, 0.8333, 0.2203], ["Si", 0.5, 1.0, 0.2203], ["Si", 0.6667, 0.3333, 0.2203], ["Si", 0.8333, 0.6667, 0.2203], ["Si", 0.8333, 0.1667, 0.2203], ["C", 0.1667, 0.6667, 0.2341], ["C", 0.3333, 0.0, 0.2341], ["C", 0.1667, 0.1667, 0.2341], ["C", 0.3333, 0.5, 0.2341], ["C", 0.5, 0.8333, 0.2341], ["C", 0.5, 0.3333, 0.2341], ["C", 0.6667, 0.6667, 0.2341], ["C", 0.8333, 0.0, 0.2341], ["C", 0.6667, 0.1667, 0.2341], ["C", 0.8333, 0.5, 0.2341], ["C", 0.0, 0.8333, 0.2341], ["C", 0.0, 0.3333, 0.2341], ["H", 0.1667, 0.6667, 0.2575], ["H", 0.3333, 0.0, 0.2575], ["H", 0.1667, 0.1667, 0.2575], ["H", 0.3333, 0.5, 0.2575], ["H", 0.5, 0.8333, 0.2575], ["H", 0.5, 0.3333, 0.2575], ["H", 0.6667, 0.6667, 0.2575], ["H", 0.8333, 0.0, 0.2575], ["H", 0.6667, 0.1667, 0.2575], ["H", 0.8333, 0.5, 0.2575], ["H", 0.0, 0.8333, 0.2575], ["H", 0.0, 0.3333, 0.2575], ["O", 0.2015, 0.0506, 0.9178], ["Ta", 0.4817, 0.3063, 0.665], ["O", 0.0853, 0.1106, 0.7436], ["Ta", 0.8325, 0.0011, 0.9395], ["O", 0.9286, 0.7676, 0.743], ["O", 0.4521, 0.7863, 0.8837], ["O", 0.0607, 0.7044, 0.8748], ["Ta", 0.8093, 0.6326, 0.7162], ["O", 0.4955, 0.9832, 0.636], ["O", 0.4977, 0.2361, 0.8851], ["O", 0.6442, 0.6466, 0.7334], ["O", 0.1158, 0.9887, 0.6879], ["O", 0.0005, 0.3292, 0.7586], ["O", 0.0164, 0.2353, 0.8606], ["Ta", 0.0142, 0.8394, 0.6627], ["O", 0.4825, 0.4454, 0.7993], ["O", 0.4118, 0.1358, 0.7815], ["O", 0.6317, 0.6052, 0.9132], ["Ta", 0.3012, 0.9887, 0.8118], ["O", 0.2322, 0.6265, 0.735], ["O", 0.5228, 0.508, 0.9641], ["O", 0.714, 0.9851, 0.7881], ["O", 0.6071, 0.2898, 0.8262], ["La", 0.5487, 0.0434, 0.8782], ["O", 0.0193, 0.1753, 0.9168], ["O", 0.3917, 0.4487, 0.8523], ["La", 0.9622, 0.3819, 0.9219], ["O", 0.9952, 0.4965, 0.9639], ["O", 0.7408, 0.0495, 0.8477], ["O", 0.8314, 0.6777, 0.9648], ["O", 0.652, 0.3396, 0.6348], ["O", 0.7358, 0.5331, 0.7781], ["O", 0.2049, 0.4048, 0.8023], ["O", 0.9135, 0.6045, 0.8251], ["O", 0.111, 0.8807, 0.7997], ["O", 0.3704, 0.8743, 0.789], ["O", 0.5665, 0.7337, 0.8279], ["O", 0.4706, 0.0117, 0.9627], ["La", 0.805, 0.9373, 0.7434], ["O", 0.0203, 0.6024, 0.7697], ["O", 0.6655, 0.3554, 0.9625], ["O", 0.3253, 0.1554, 0.8342], ["O", 0.7572, 0.0822, 0.9074], ["La", 0.4242, 0.6156, 0.9229], ["O", 0.3308, 0.9179, 0.7297], ["O", 0.4374, 0.6445, 0.7761], ["O", 0.8905, 0.9257, 0.8491], ["O", 0.2596, 0.6196, 0.8391], ["Ta", 0.1182, 0.2554, 0.7715], ["Ta", 0.2528, 0.7185, 0.8738], ["O", 0.8146, 0.7866, 0.6868], ["Ta", 0.6397, 0.6712, 0.6623], ["Ta", 0.4938, 0.5112, 0.7598], ["O", 0.9669, 0.6709, 0.6862], ["Ta", 0.1995, 0.2146, 0.9346], ["O", 0.8227, 0.8064, 0.7923], ["O", 0.3172, 0.1591, 0.9648], ["O", 0.8263, 0.5122, 0.9111], ["O", 0.8333, 0.1802, 0.6387], ["Ta", 0.6073, 0.3196, 0.7841], ["O", 0.8681, 0.3842, 0.8653], ["O", 0.8468, 0.4766, 0.7236], ["La", 0.3162, 0.1283, 0.728], ["O", 0.9951, 0.9876, 0.6365], ["O", 0.5274, 0.1902, 0.687], ["O", 0.8411, 0.1684, 0.9632], ["O", 0.6811, 0.8544, 0.9632], ["O", 0.7436, 0.271, 0.7791], ["O", 0.8211, 0.0636, 0.6997], ["O", 0.3514, 0.1845, 0.6347], ["O", 0.1748, 0.3309, 0.9649], ["O", 0.149, 0.8376, 0.6355], ["La", 0.9011, 0.2843, 0.8197], ["O", 0.8312, 0.6861, 0.6353], ["O", 0.1624, 0.3278, 0.636], ["O", 0.3041, 0.3787, 0.7482], ["O", 0.6628, 0.8218, 0.6347], ["O", 0.3389, 0.9123, 0.8468], ["Ta", 0.3845, 0.8085, 0.7516], ["O", 0.0289, 0.3984, 0.7001], ["Ta", 0.8907, 0.0599, 0.8758], ["Ta", 0.2968, 0.9736, 0.9405], ["O", 0.3261, 0.3609, 0.913], ["O", 0.8548, 0.9068, 0.9081], ["O", 0.3327, 0.2896, 0.6883], ["O", 0.994, 0.0168, 0.9643], ["O", 0.0051, 0.5142, 0.6346], ["Ta", 0.7017, 0.5309, 0.9395], ["O", 0.5629, 0.8829, 0.7334], ["O", 0.6481, 0.5017, 0.6824], ["O", 0.189, 0.5636, 0.9004], ["O", 0.51, 0.5034, 0.6355], ["O", 0.5315, 0.351, 0.7463], ["Ta", 0.0336, 0.4906, 0.7355], ["O", 0.5201, 0.7083, 0.6827], ["O", 0.9892, 0.1318, 0.7989], ["O", 0.6738, 0.5134, 0.8598], ["La", 0.0556, 0.1901, 0.6758], ["Ta", 0.7461, 0.8908, 0.8179], ["Ta", 0.8637, 0.5531, 0.867], ["O", 0.3189, 0.8886, 0.9079], ["Ta", 0.9266, 0.691, 0.7888], ["O", 0.1596, 0.8358, 0.9652], ["Ta", 0.4855, 0.3291, 0.8527], ["La", 0.8474, 0.3965, 0.669], ["O", 0.3411, 0.6733, 0.9637], ["Ta", 0.3794, 0.5554, 0.8207], ["La", 0.5949, 0.9731, 0.6797]]}, "structure_after_r2scan": {"lattice_angstrom": [[9.228, 5.328, 0.0], [-9.228, 5.328, 0.0], [0.0, 0.0, 45.718]], "sites_fractional": [["Si", 0.9994, 0.4976, 0.5994], ["Si", 0.1662, 0.834, 0.5994], ["Si", 0.9986, 0.9957, 0.6005], ["Si", 0.1619, 0.3281, 0.6012], ["Si", 0.3336, 0.6656, 0.5924], ["Si", 0.3342, 0.1661, 0.5993], ["Si", 0.5017, 0.4969, 0.5991], ["Si", 0.6685, 0.8305, 0.5994], ["Si", 0.4999, 0.9975, 0.6018], ["Si", 0.6636, 0.3309, 0.599], ["Si", 0.8332, 0.6659, 0.5992], ["Si", 0.8333, 0.1678, 0.6025], ["C", 0.1671, 0.6671, 0.5857], ["C", 0.334, 0.9984, 0.5865], ["C", 0.1652, 0.1635, 0.5865], ["C", 0.3326, 0.4968, 0.5868], ["C", 0.5018, 0.8322, 0.5858], ["C", 0.4986, 0.3321, 0.5848], ["C", 0.666, 0.6642, 0.5853], ["C", 0.8333, 0.9999, 0.5872], ["C", 0.6659, 0.1643, 0.5867], ["C", 0.8324, 0.4989, 0.5858], ["C", 0.9996, 0.8315, 0.5854], ["C", 0.9991, 0.3314, 0.586], ["Si", 0.1662, 0.6669, 0.5437], ["Si", 0.3336, 0.0002, 0.5449], ["Si", 0.1655, 0.1654, 0.545], ["Si", 0.333, 0.4987, 0.544], ["Si", 0.5009, 0.8339, 0.5439], ["Si", 0.5001, 0.3332, 0.5441], ["Si", 0.6669, 0.666, 0.5443], ["Si", 0.8338, 0.0006, 0.5453], ["Si", 0.6667, 0.1663, 0.5452], ["Si", 0.8327, 0.4993, 0.5446], ["Si", 1.0, 0.8336, 0.5444], ["Si", 0.9988, 0.3319, 0.545], ["C", 0.1667, 0.5, 0.5307], ["C", 0.3333, 0.8333, 0.5307], ["C", 0.1667, 1.0, 0.5307], ["C", 0.3333, 0.3333, 0.5307], ["C", 0.5, 0.6667, 0.5307], ["C", 0.5, 0.1667, 0.5307], ["C", 0.6667, 0.5, 0.5307], ["C", 0.8333, 0.8333, 0.5307], ["C", 0.6667, 1.0, 0.5307], ["C", 0.8333, 0.3333, 0.5307], ["C", 0.0, 0.6667, 0.5307], ["C", 0.0, 0.1667, 0.5307], ["Si", 0.1667, 0.5, 0.4893], ["Si", 0.3333, 0.8333, 0.4893], ["Si", 0.1667, 1.0, 0.4893], ["Si", 0.3333, 0.3333, 0.4893], ["Si", 0.5, 0.6667, 0.4893], ["Si", 0.5, 0.1667, 0.4893], ["Si", 0.6667, 0.5, 0.4893], ["Si", 0.8333, 0.8333, 0.4893], ["Si", 0.6667, 1.0, 0.4893], ["Si", 0.8333, 0.3333, 0.4893], ["Si", 0.0, 0.6667, 0.4893], ["Si", 0.0, 0.1667, 0.4893], ["C", 0.1667, 0.6667, 0.4755], ["C", 0.3333, 0.0, 0.4755], ["C", 0.1667, 0.1667, 0.4755], ["C", 0.3333, 0.5, 0.4755], ["C", 0.5, 0.8333, 0.4755], ["C", 0.5, 0.3333, 0.4755], ["C", 0.6667, 0.6667, 0.4755], ["C", 0.8333, 0.0, 0.4755], ["C", 0.6667, 0.1667, 0.4755], ["C", 0.8333, 0.5, 0.4755], ["C", 0.0, 0.8333, 0.4755], ["C", 0.0, 0.3333, 0.4755], ["Si", 0.1667, 0.6667, 0.4342], ["Si", 0.3333, 0.0, 0.4342], ["Si", 0.1667, 0.1667, 0.4342], ["Si", 0.3333, 0.5, 0.4342], ["Si", 0.5, 0.8333, 0.4342], ["Si", 0.5, 0.3333, 0.4342], ["Si", 0.6667, 0.6667, 0.4342], ["Si", 0.8333, 0.0, 0.4342], ["Si", 0.6667, 0.1667, 0.4342], ["Si", 0.8333, 0.5, 0.4342], ["Si", 0.0, 0.8333, 0.4342], ["Si", 0.0, 0.3333, 0.4342], ["C", 1.0, 0.5, 0.4205], ["C", 0.1667, 0.8333, 0.4205], ["C", 0.0, 0.0, 0.4205], ["C", 0.1667, 0.3333, 0.4205], ["C", 0.3333, 0.6667, 0.4205], ["C", 0.3333, 0.1667, 0.4205], ["C", 0.5, 0.5, 0.4205], ["C", 0.6667, 0.8333, 0.4205], ["C", 0.5, 1.0, 0.4205], ["C", 0.6667, 0.3333, 0.4205], ["C", 0.8333, 0.6667, 0.4205], ["C", 0.8333, 0.1667, 0.4205], ["Si", 1.0, 0.5, 0.3791], ["Si", 0.1667, 0.8333, 0.3791], ["Si", 0.0, 0.0, 0.3791], ["Si", 0.1667, 0.3333, 0.3791], ["Si", 0.3333, 0.6667, 0.3791], ["Si", 0.3333, 0.1667, 0.3791], ["Si", 0.5, 0.5, 0.3791], ["Si", 0.6667, 0.8333, 0.3791], ["Si", 0.5, 1.0, 0.3791], ["Si", 0.6667, 0.3333, 0.3791], ["Si", 0.8333, 0.6667, 0.3791], ["Si", 0.8333, 0.1667, 0.3791], ["C", 0.1667, 0.6667, 0.3653], ["C", 0.3333, 0.0, 0.3653], ["C", 0.1667, 0.1667, 0.3653], ["C", 0.3333, 0.5, 0.3653], ["C", 0.5, 0.8333, 0.3653], ["C", 0.5, 0.3333, 0.3653], ["C", 0.6667, 0.6667, 0.3653], ["C", 0.8333, 0.0, 0.3653], ["C", 0.6667, 0.1667, 0.3653], ["C", 0.8333, 0.5, 0.3653], ["C", 0.0, 0.8333, 0.3653], ["C", 0.0, 0.3333, 0.3653], ["H", 0.1667, 0.6667, 0.3419], ["H", 0.3333, 0.0, 0.3419], ["H", 0.1667, 0.1667, 0.3419], ["H", 0.3333, 0.5, 0.3419], ["H", 0.5, 0.8333, 0.3419], ["H", 0.5, 0.3333, 0.3419], ["H", 0.6667, 0.6667, 0.3419], ["H", 0.8333, 0.0, 0.3419], ["H", 0.6667, 0.1667, 0.3419], ["H", 0.8333, 0.5, 0.3419], ["H", 0.0, 0.8333, 0.3419], ["H", 0.0, 0.3333, 0.3419], ["Si", 0.9999, 0.5004, 0.9993], ["Si", 0.1645, 0.8306, 0.0014], ["Si", 0.9999, 0.003, 0.0009], ["Si", 0.1686, 0.335, 0.0004], ["Si", 0.3344, 0.6674, 0.9985], ["Si", 0.3317, 0.1661, 0.0011], ["Si", 0.5031, 0.5009, 0.9998], ["Si", 0.6664, 0.8355, 0.0001], ["Si", 0.4966, 0.0021, 0.9985], ["Si", 0.6663, 0.3357, 0.9987], ["Si", 0.8343, 0.6693, 0.001], ["Si", 0.8352, 0.1686, 0.9992], ["C", 0.1669, 0.6661, 0.0135], ["C", 0.3316, 0.9995, 0.0141], ["C", 0.1666, 0.1676, 0.0143], ["C", 0.3358, 0.5013, 0.0132], ["C", 0.5003, 0.8368, 0.0126], ["C", 0.4996, 0.3326, 0.0135], ["C", 0.6673, 0.6695, 0.0138], ["C", 0.8328, 0.0014, 0.0139], ["C", 0.6666, 0.1681, 0.0118], ["C", 0.8328, 0.5011, 0.0135], ["C", 0.0002, 0.8355, 0.0137], ["C", 0.0007, 0.3339, 0.0134], ["Si", 0.1668, 0.6662, 0.0548], ["Si", 0.3333, 0.9997, 0.0552], ["Si", 0.1666, 0.1668, 0.0553], ["Si", 0.3339, 0.5003, 0.0546], ["Si", 0.5, 0.8342, 0.0544], ["Si", 0.5, 0.3332, 0.0549], ["Si", 0.6664, 0.6671, 0.0551], ["Si", 0.8331, 0.0004, 0.0551], ["Si", 0.6666, 0.1669, 0.0542], ["Si", 0.833, 0.4998, 0.0548], ["Si", 0.9999, 0.8336, 0.0552], ["Si", 0.0, 0.3333, 0.0548], ["C", 0.1667, 0.5, 0.0687], ["C", 0.3333, 0.8333, 0.0687], ["C", 0.1667, 1.0, 0.0687], ["C", 0.3333, 0.3333, 0.0687], ["C", 0.5, 0.6667, 0.0687], ["C", 0.5, 0.1667, 0.0687], ["C", 0.6667, 0.5, 0.0687], ["C", 0.8333, 0.8333, 0.0687], ["C", 0.6667, 1.0, 0.0687], ["C", 0.8333, 0.3333, 0.0687], ["C", 0.0, 0.6667, 0.0687], ["C", 0.0, 0.1667, 0.0687], ["Si", 0.1667, 0.5, 0.1101], ["Si", 0.3333, 0.8333, 0.1101], ["Si", 0.1667, 1.0, 0.1101], ["Si", 0.3333, 0.3333, 0.1101], ["Si", 0.5, 0.6667, 0.1101], ["Si", 0.5, 0.1667, 0.1101], ["Si", 0.6667, 0.5, 0.1101], ["Si", 0.8333, 0.8333, 0.1101], ["Si", 0.6667, 1.0, 0.1101], ["Si", 0.8333, 0.3333, 0.1101], ["Si", 0.0, 0.6667, 0.1101], ["Si", 0.0, 0.1667, 0.1101], ["C", 0.1667, 0.6667, 0.1239], ["C", 0.3333, 0.0, 0.1239], ["C", 0.1667, 0.1667, 0.1239], ["C", 0.3333, 0.5, 0.1239], ["C", 0.5, 0.8333, 0.1239], ["C", 0.5, 0.3333, 0.1239], ["C", 0.6667, 0.6667, 0.1239], ["C", 0.8333, 0.0, 0.1239], ["C", 0.6667, 0.1667, 0.1239], ["C", 0.8333, 0.5, 0.1239], ["C", 0.0, 0.8333, 0.1239], ["C", 0.0, 0.3333, 0.1239], ["Si", 0.1667, 0.6667, 0.1652], ["Si", 0.3333, 0.0, 0.1652], ["Si", 0.1667, 0.1667, 0.1652], ["Si", 0.3333, 0.5, 0.1652], ["Si", 0.5, 0.8333, 0.1652], ["Si", 0.5, 0.3333, 0.1652], ["Si", 0.6667, 0.6667, 0.1652], ["Si", 0.8333, 0.0, 0.1652], ["Si", 0.6667, 0.1667, 0.1652], ["Si", 0.8333, 0.5, 0.1652], ["Si", 0.0, 0.8333, 0.1652], ["Si", 0.0, 0.3333, 0.1652], ["C", 1.0, 0.5, 0.1789], ["C", 0.1667, 0.8333, 0.1789], ["C", 0.0, 0.0, 0.1789], ["C", 0.1667, 0.3333, 0.1789], ["C", 0.3333, 0.6667, 0.1789], ["C", 0.3333, 0.1667, 0.1789], ["C", 0.5, 0.5, 0.1789], ["C", 0.6667, 0.8333, 0.1789], ["C", 0.5, 1.0, 0.1789], ["C", 0.6667, 0.3333, 0.1789], ["C", 0.8333, 0.6667, 0.1789], ["C", 0.8333, 0.1667, 0.1789], ["Si", 1.0, 0.5, 0.2203], ["Si", 0.1667, 0.8333, 0.2203], ["Si", 0.0, 0.0, 0.2203], ["Si", 0.1667, 0.3333, 0.2203], ["Si", 0.3333, 0.6667, 0.2203], ["Si", 0.3333, 0.1667, 0.2203], ["Si", 0.5, 0.5, 0.2203], ["Si", 0.6667, 0.8333, 0.2203], ["Si", 0.5, 1.0, 0.2203], ["Si", 0.6667, 0.3333, 0.2203], ["Si", 0.8333, 0.6667, 0.2203], ["Si", 0.8333, 0.1667, 0.2203], ["C", 0.1667, 0.6667, 0.2341], ["C", 0.3333, 0.0, 0.2341], ["C", 0.1667, 0.1667, 0.2341], ["C", 0.3333, 0.5, 0.2341], ["C", 0.5, 0.8333, 0.2341], ["C", 0.5, 0.3333, 0.2341], ["C", 0.6667, 0.6667, 0.2341], ["C", 0.8333, 0.0, 0.2341], ["C", 0.6667, 0.1667, 0.2341], ["C", 0.8333, 0.5, 0.2341], ["C", 0.0, 0.8333, 0.2341], ["C", 0.0, 0.3333, 0.2341], ["H", 0.1667, 0.6667, 0.2575], ["H", 0.3333, 0.0, 0.2575], ["H", 0.1667, 0.1667, 0.2575], ["H", 0.3333, 0.5, 0.2575], ["H", 0.5, 0.8333, 0.2575], ["H", 0.5, 0.3333, 0.2575], ["H", 0.6667, 0.6667, 0.2575], ["H", 0.8333, 0.0, 0.2575], ["H", 0.6667, 0.1667, 0.2575], ["H", 0.8333, 0.5, 0.2575], ["H", 0.0, 0.8333, 0.2575], ["H", 0.0, 0.3333, 0.2575], ["O", 0.2035, 0.0417, 0.9176], ["Ta", 0.4838, 0.2954, 0.6649], ["O", 0.0925, 0.067, 0.7473], ["Ta", 0.8327, 0.9919, 0.9395], ["O", 0.9291, 0.7281, 0.7446], ["O", 0.4564, 0.7728, 0.8844], ["O", 0.0628, 0.682, 0.8732], ["Ta", 0.8131, 0.6071, 0.7154], ["O", 0.4994, 0.9762, 0.6363], ["O", 0.4885, 0.2073, 0.8818], ["O", 0.6486, 0.6096, 0.7354], ["O", 0.1147, 0.9724, 0.6882], ["O", 0.0201, 0.2939, 0.7537], ["O", 0.03, 0.2103, 0.8604], ["Ta", 0.0136, 0.8253, 0.6623], ["O", 0.4876, 0.4082, 0.8043], ["O", 0.4304, 0.092, 0.7799], ["O", 0.6329, 0.5888, 0.9122], ["Ta", 0.3055, 0.9524, 0.81], ["O", 0.2329, 0.5957, 0.7339], ["O", 0.5282, 0.5065, 0.9643], ["O", 0.7065, 0.9324, 0.786], ["O", 0.6122, 0.2463, 0.8261], ["La", 0.5577, 0.0291, 0.8755], ["O", 0.0189, 0.1633, 0.9172], ["O", 0.3884, 0.4175, 0.853], ["La", 0.9672, 0.3703, 0.9244], ["O", 0.9947, 0.494, 0.9643], ["O", 0.7486, 0.0248, 0.8469], ["O", 0.8333, 0.6743, 0.9646], ["O", 0.6525, 0.3326, 0.6345], ["O", 0.7281, 0.4908, 0.7804], ["O", 0.2009, 0.3761, 0.8036], ["O", 0.9205, 0.5571, 0.8248], ["O", 0.1129, 0.8383, 0.7989], ["O", 0.3651, 0.8281, 0.787], ["O", 0.5697, 0.7061, 0.8296], ["O", 0.4723, 0.007, 0.9625], ["La", 0.8108, 0.9094, 0.7426], ["O", 0.0151, 0.5571, 0.7695], ["O", 0.6649, 0.3482, 0.9626], ["O", 0.3274, 0.1243, 0.8295], ["O", 0.7572, 0.0638, 0.9066], ["La", 0.4295, 0.6053, 0.9243], ["O", 0.3557, 0.8982, 0.7259], ["O", 0.4431, 0.598, 0.778], ["O", 0.8966, 0.9004, 0.8502], ["O", 0.2618, 0.5924, 0.8404], ["Ta", 0.1251, 0.2194, 0.7728], ["Ta", 0.2566, 0.6999, 0.8745], ["O", 0.8143, 0.7683, 0.6882], ["Ta", 0.6418, 0.6606, 0.6621], ["Ta", 0.5164, 0.4729, 0.7643], ["O", 0.9701, 0.6561, 0.6852], ["Ta", 0.1998, 0.2038, 0.9351], ["O", 0.8267, 0.7653, 0.7957], ["O", 0.3176, 0.1521, 0.9648], ["O", 0.8295, 0.5007, 0.9115], ["O", 0.8373, 0.1764, 0.6382], ["Ta", 0.6242, 0.2723, 0.7844], ["O", 0.873, 0.3587, 0.8687], ["O", 0.85, 0.4498, 0.7219], ["La", 0.3259, 0.1089, 0.7275], ["O", 0.9955, 0.979, 0.6367], ["O", 0.5312, 0.1774, 0.686], ["O", 0.8408, 0.1621, 0.9629], ["O", 0.6801, 0.8479, 0.9634], ["O", 0.7717, 0.2404, 0.7797], ["O", 0.8182, 0.0433, 0.6996], ["O", 0.3505, 0.1774, 0.6347], ["O", 0.1746, 0.3265, 0.9646], ["O", 0.1506, 0.8291, 0.6353], ["La", 0.9483, 0.296, 0.8227], ["O", 0.8312, 0.6809, 0.6352], ["O", 0.1627, 0.323, 0.636], ["O", 0.3207, 0.3287, 0.7538], ["O", 0.6637, 0.8133, 0.6352], ["O", 0.3457, 0.8857, 0.8452], ["Ta", 0.3882, 0.7766, 0.7491], ["O", 0.0315, 0.3779, 0.6973], ["Ta", 0.8947, 0.0368, 0.8755], ["Ta", 0.2989, 0.9632, 0.9398], ["O", 0.3288, 0.3511, 0.9141], ["O", 0.8599, 0.8939, 0.9093], ["O", 0.3349, 0.2737, 0.6891], ["O", 0.9963, 0.0136, 0.9645], ["O", 0.0045, 0.51, 0.6341], ["Ta", 0.7047, 0.5237, 0.9401], ["O", 0.5679, 0.8399, 0.7327], ["O", 0.6485, 0.4869, 0.682], ["O", 0.1942, 0.5486, 0.9016], ["O", 0.5108, 0.4948, 0.6356], ["O", 0.5461, 0.3124, 0.7474], ["Ta", 0.0353, 0.4564, 0.7344], ["O", 0.5169, 0.6912, 0.682], ["O", 0.9814, 0.106, 0.7995], ["O", 0.6765, 0.4804, 0.8572], ["La", 0.0566, 0.1762, 0.6746], ["Ta", 0.75, 0.8624, 0.8183], ["Ta", 0.865, 0.5265, 0.868], ["O", 0.3152, 0.8713, 0.9075], ["Ta", 0.929, 0.6529, 0.7896], ["O", 0.1601, 0.8306, 0.9648], ["Ta", 0.4844, 0.3031, 0.8489], ["La", 0.8482, 0.3775, 0.6675], ["O", 0.3425, 0.6689, 0.9637], ["Ta", 0.3824, 0.5299, 0.8213], ["La", 0.5871, 0.9549, 0.6816]]}, "definitions": "The barrier for holes is the channel's valence edge less the insulator's, and that for electrons is the insulator's conduction edge less the channel's. By our own rule, the glass's valence edge passes over one filled level for every 20 anions, which in oxides usually puts it 0.2 to 0.7 eV under the highest, and with nitrogen can put it further. Its conduction edge passes over up to as many empty levels that are spread over fewer than ten atoms.", "notes_on_the_results": {"known_limit": "Against 12 measured cases on GaN and SiC, ten of this method's conduction edges were within about 0.8 eV, as often high as low. MgO's was about 3 eV too low, and that of an oxide of Al and Ti 1.5 eV too high. So a change in the barrier for electrons between insulators was no better than predicting none. "}, "run_times": ["r²SCAN and HSE06 on the channel's crystal (8 atoms): 8 s on 16 vCPUs (Intel Xeon).", "melt, quench and vibrations of the glass with PET-MAD, 6 runs (96 atoms): 793 to 2,011 s each on 4 vCPUs (AMD EPYC, Intel Xeon).", "r²SCAN relaxation of the glass in the DFT code, 6 runs (96 atoms): 142 to 574 s each on 16 vCPUs (AMD EPYC, Intel Xeon).", "levels of the glass in the DFT code, once with HSE06 and twice with dielectric-dependent PBE0, 6 runs (96 atoms): 222 to 411 s each on 16 vCPUs (AMD EPYC, Intel Xeon).", "melt and quench of the insulator on the channel with PET-MAD, 10 runs (276 atoms): 872 to 1,686 s each on 16 vCPUs (AMD EPYC, Intel Xeon).", "r²SCAN relaxation of the stack in the DFT code, 10 runs (372 atoms): 216 to 773 s each on 16 vCPUs (AMD EPYC, Intel Xeon)."]}